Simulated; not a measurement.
{"material": "amorphous SiO₂/largely crystalline HfO₂ with an oxide layer of 75% Ca and 25% Sc", "family": "dipole layers between amorphous silica and largely crystalline hafnia", "design": {"dopant": "Ca", "codopant": "Sc", "share": 25}, "added_cations_1e14_per_cm2": {"Ca": 5.44, "Sc": 1.81}, "method": "Learned potentials made this structure. NEP89 quenched the two films, and PET-MAD relaxed them, and then, with every mass set to 25 u, melted the middle of the stack at 5000 K, held it at 3200 K for 4.5 ps, cooled it to 1400 K in 9 ps and then to 100 K, and relaxed it. r²SCAN at 500 eV (PAW, Γ point, dipole correction) then relaxed it for up to 12 steps, towards 0.12 eV/Å. Atoms tagged 0 stayed where the potentials put them, and those tagged 2 moved as one body. The undoped stacks' and crystalline oxides' values were calculated beforehand in the DFT code, with the same PAW files. A threshold shift is the vacuum step of a blank, which is the same stack with a layer of HfO₂, less this stack's.", "check_against_measurements": "This method missed its check: for six elements, differences between mean shifts were 0.32 V off, where 0.25 was allowed and predicting no change gives 0.44. That supports a large change's direction, and not its size. The other quantities are unchecked. No measured shift was compared for Ca. Measured with Sc alone, in other stacks: −0.05 V for a whole film of its oxide, with fixed charge taken out (Adachi et al., ECS Transactions 11(4), 157, 2007).", "limits": "There is no silicon channel, gate metal or fixed charge, and the layer was put at the interface by hand. The potentials have no explicit long-range electrostatics. PET-MAD's energies favour large dipoles more than r²SCAN's do, so it probably exaggerates differences between layers. The slab's free faces can set its gap. The melt's height is fixed by an assumed volume for each oxide, which the added thickness mostly repeats.", "note": "This is one small glass. Its step scatters from glass to glass by 0.6 to 1.2 V, depending on the layer, so only the mean of many is a prediction. A state's shares are as the DFT code divides it among the atoms, and another division would give other shares.", "zero_of_the_shifts": "The blank only adds HfO₂ to HfO₂, which should shift nothing, yet its vacuum step lies 0.26 ± 0.05 V from that of the stack with no layer, for an unknown cause. So the zero of these shifts is unsure by about that much, and those from the blank were mostly more negative than the measured ones.", "threshold_shift_of_all_cells_V": {"mean": -0.64, "standard_error": 0.078, "cells": 128, "mean_from_the_stack_with_no_layer": -0.376}, "r2SCAN": {"vacuum_step_hafnia_less_silica_eV": 0.016, "slab_gap_eV": 3.964, "highest_filled_state_shares": {"O": 0.93, "Si": 0.01, "Hf": 0.03, "Ca": 0.0, "Sc": 0.02}, "lowest_empty_state_shares": {"O": 0.7, "Si": 0.22, "Hf": 0.02, "Ca": 0.06, "Sc": 0.0}, "threshold_shift_V": -1.845, "largest_force_left_eV_per_angstrom": 0.095, "dopants": {"Ca": {"effective_coordination_number": 4.72, "oxygen_bond_angstrom": 2.336, "share_of_its_oxygens_on_Si": 0.45, "share_of_its_oxygens_on_Hf": 0.73}, "Sc": {"effective_coordination_number": 5.51, "oxygen_bond_angstrom": 2.114, "share_of_its_oxygens_on_Si": 0.33, "share_of_its_oxygens_on_Hf": 0.75}}, "Si_O_Si_bridges": 42, "oxygens_on_one_Si": 12, "O_O_bonds": 0}, "structure_from_the_learned_potentials": {"cell_angstrom": [10.5, 10.5, 28.0], "elements": "O O Si O O Si O O O O Si Si O Si O O Si Si Si O Si O O O Si Si O O O O Si Si O O O O Si O O O O O Si O Si Si O Si O O O O Si O O O O O O O O Si O Si Si Si O O Si O O O O O Hf O O O O O O Hf Hf Hf Hf O Hf Hf O O O O O O O Hf O Hf O O O O O O Hf O Hf Hf O O Hf O Hf O O O O O Hf Hf Hf O O Hf O O O Hf O O O Hf Hf O O Hf O O O O Hf Hf O O Ca O O Sc Ca O O Ca O Sc Ca O O Ca Ca O O", "tags": "10011100110111100111001010010100011010000001010000110001011001111111010121122121211112211111222221211221122211222122111111112222111221221211222211111111111111111", "positions_angstrom": [[1.206, 5.595, 11.639], [4.109, 6.675, 7.207], [1.584, 4.051, 7.73], [9.341, 10.124, 11.852], [6.674, 6.319, 11.062], [1.37, 4.162, 10.927], [2.352, 7.379, 5.454], [8.678, 5.124, 7.347], [3.694, 2.347, 9.615], [8.667, 3.452, 9.467], [1.629, 8.667, 6.174], [8.019, 6.47, 11.968], [0.407, 7.304, 13.452], [1.594, 9.157, 9.256], [6.163, 0.197, 12.825], [1.655, 8.47, 7.801], [7.398, 9.168, 8.263], [3.678, 7.779, 11.249], [9.267, 9.04, 10.696], [2.682, 3.526, 11.659], [3.836, 0.393, 6.032], [2.869, 3.189, 7.262], [2.354, 5.602, 14.201], [0.127, 3.354, 7.566], [0.725, 5.549, 17.48], [7.943, 5.652, 5.983], [7.91, 9.407, 5.163], [0.083, 9.046, 9.776], [6.96, 10.434, 7.343], [2.575, 8.419, 10.274], [5.672, 6.67, 7.627], [6.789, 10.482, 5.722], [5.194, 10.15, 5.482], [2.114, 0.2, 9.308], [2.828, 7.434, 12.594], [5.534, 3.272, 6.388], [1.623, 6.35, 13.01], [0.074, 8.82, 5.686], [6.182, 8.06, 8.323], [6.534, 6.389, 6.296], [7.602, 4.289, 5.111], [2.514, 9.981, 5.78], [3.943, 3.288, 6.033], [4.647, 0.13, 10.336], [9.007, 8.393, 5.889], [4.68, 10.414, 12.072], [3.984, 0.674, 7.638], [2.973, 6.073, 6.201], [8.116, 2.613, 7.014], [3.692, 1.853, 5.278], [0.054, 3.248, 11.217], [1.662, 4.342, 9.342], [9.042, 3.619, 7.862], [3.614, 4.779, 5.379], [7.008, 1.477, 5.078], [4.224, 6.512, 10.412], [8.846, 6.849, 5.336], [9.941, 4.549, 17.515], [7.732, 6.872, 13.506], [8.65, 8.45, 7.488], [5.913, 5.393, 8.595], [3.632, 0.794, 9.215], [7.944, 2.638, 11.958], [8.952, 3.602, 11.121], [4.077, 3.019, 11.03], [5.546, 5.595, 10.205], [8.913, 7.567, 11.169], [5.2, 4.143, 10.774], [7.038, 2.917, 5.848], [7.969, 9.563, 9.715], [1.665, 5.462, 6.952], [4.821, 2.016, 12.04], [0.462, 5.925, 22.916], [6.266, 4.263, 13.917], [2.943, 4.04, 18.729], [8.102, 7.666, 20.907], [5.382, 0.671, 21.102], [1.501, 5.924, 18.893], [8.147, 2.414, 22.861], [3.952, 9.446, 19.258], [0.457, 2.425, 22.921], [5.109, 9.46, 17.478], [2.507, 7.755, 18.82], [7.336, 5.456, 15.136], [5.324, 6.08, 17.719], [0.455, 9.427, 22.922], [6.855, 4.165, 22.488], [8.133, 7.475, 18.624], [9.289, 6.001, 19.332], [4.084, 0.799, 17.236], [3.35, 0.055, 13.01], [8.965, 9.312, 19.147], [8.102, 4.163, 20.903], [8.147, 9.411, 22.867], [5.382, 4.17, 21.098], [1.604, 7.676, 22.493], [0.132, 0.673, 21.105], [2.795, 0.833, 18.822], [2.852, 7.682, 20.906], [6.878, 5.672, 18.866], [9.376, 2.451, 19.285], [8.102, 0.662, 20.909], [5.382, 7.674, 21.1], [5.352, 6.143, 15.709], [5.987, 2.329, 16.874], [0.13, 7.675, 21.106], [4.266, 2.421, 21.388], [6.853, 7.666, 22.492], [6.768, 0.145, 17.426], [4.049, 2.386, 19.35], [1.602, 0.675, 22.496], [8.152, 5.91, 22.862], [9.518, 2.42, 21.39], [4.555, 4.03, 17.398], [5.706, 2.419, 22.916], [2.898, 9.427, 22.866], [9.256, 5.203, 14.944], [1.668, 2.412, 18.507], [8.265, 4.174, 18.683], [0.62, 9.916, 16.416], [6.211, 2.364, 13.61], [1.544, 1.08, 15.757], [7.17, 4.088, 16.726], [8.363, 0.752, 18.686], [2.853, 4.173, 20.902], [2.903, 5.926, 22.857], [2.9, 2.428, 22.864], [9.52, 5.919, 21.39], [2.13, 9.216, 15.186], [6.19, 7.976, 18.254], [1.92, 4.546, 16.887], [9.516, 9.422, 21.393], [6.851, 0.666, 22.493], [1.579, 9.529, 18.248], [5.709, 5.919, 22.912], [4.27, 5.922, 21.384], [3.981, 5.932, 19.248], [0.132, 4.17, 21.104], [6.998, 2.398, 18.585], [0.564, 7.013, 16.784], [1.607, 4.173, 22.491], [4.265, 9.423, 21.391], [5.705, 9.418, 22.919], [2.853, 0.68, 20.909], [7.426, 0.764, 11.052], [8.806, 5.082, 11.712], [9.677, 0.703, 17.179], [3.408, 0.401, 15.076], [3.728, 7.622, 14.887], [9.757, 9.252, 15.088], [5.024, 9.471, 15.478], [3.731, 4.304, 15.233], [3.761, 7.658, 17.296], [9.777, 7.079, 15.165], [0.829, 9.483, 13.235], [8.123, 7.119, 16.561], [7.136, 1.685, 15.248], [0.277, 2.656, 16.734], [7.422, 9.908, 15.03], [4.82, 8.739, 11.848], [4.622, 2.206, 14.95]]}, "structure_after_r2SCAN": {"cell_angstrom": [10.5, 10.5, 28.0], "elements": "O O Si O O Si O O O O Si Si O Si O O Si Si Si O Si O O O Si Si O O O O Si Si O O O O Si O O O O O Si O Si Si O Si O O O O Si O O O O O O O O Si O Si Si Si O O Si O O O O O Hf O O O O O O Hf Hf Hf Hf O Hf Hf O O O O O O O Hf O Hf O O O O O O Hf O Hf Hf O O Hf O Hf O O O O O Hf Hf Hf O O Hf O O O Hf O O O Hf Hf O O Hf O O O O Hf Hf O O Ca O O Sc Ca O O Ca O Sc Ca O O Ca Ca O O", "tags": "10011100110111100111001010010100011010000001010000110001011001111111010121122121211112211111222221211221122211222122111111112222111221221211222211111111111111111", "positions_angstrom": [[1.237, 5.601, 11.503], [4.109, 6.675, 7.207], [1.584, 4.051, 7.73], [9.291, 10.16, 11.828], [6.646, 6.318, 11.046], [1.402, 4.131, 10.904], [2.352, 7.379, 5.454], [8.678, 5.124, 7.347], [3.689, 2.342, 9.589], [8.682, 3.415, 9.453], [1.629, 8.667, 6.174], [8.032, 6.486, 11.877], [0.399, 7.33, 13.23], [1.587, 9.187, 9.24], [6.224, 0.151, 12.657], [1.655, 8.47, 7.801], [7.398, 9.168, 8.263], [3.697, 7.768, 11.155], [9.246, 9.081, 10.677], [2.698, 3.487, 11.662], [3.836, 0.393, 6.032], [2.869, 3.189, 7.262], [2.306, 5.584, 14.061], [0.127, 3.354, 7.566], [0.706, 5.432, 17.223], [7.943, 5.652, 5.983], [7.91, 9.407, 5.163], [0.089, 9.105, 9.788], [6.96, 10.434, 7.343], [2.595, 8.452, 10.221], [5.672, 6.67, 7.627], [6.789, 10.482, 5.722], [5.194, 10.15, 5.482], [2.096, 0.231, 9.282], [2.865, 7.411, 12.49], [5.534, 3.272, 6.388], [1.622, 6.366, 12.871], [0.074, 8.82, 5.686], [6.182, 8.06, 8.323], [6.534, 6.389, 6.296], [7.602, 4.289, 5.111], [2.514, 9.981, 5.78], [3.943, 3.288, 6.033], [4.692, 0.095, 10.227], [9.007, 8.393, 5.889], [4.742, 10.343, 11.946], [3.984, 0.674, 7.638], [2.973, 6.073, 6.201], [8.116, 2.613, 7.014], [3.692, 1.853, 5.278], [0.086, 3.229, 11.208], [1.701, 4.295, 9.327], [9.042, 3.619, 7.862], [3.614, 4.779, 5.379], [7.008, 1.477, 5.078], [4.2, 6.496, 10.308], [8.846, 6.849, 5.336], [9.921, 4.438, 17.232], [7.786, 6.901, 13.412], [8.65, 8.45, 7.488], [5.913, 5.393, 8.595], [3.626, 0.793, 9.197], [8.002, 2.632, 11.931], [8.992, 3.603, 11.099], [4.09, 3.003, 10.998], [5.532, 5.588, 10.186], [8.881, 7.584, 11.04], [5.188, 4.142, 10.748], [7.038, 2.917, 5.848], [7.975, 9.61, 9.682], [1.665, 5.462, 6.952], [4.878, 1.972, 11.926], [0.443, 5.793, 22.637], [6.28, 4.217, 13.688], [2.911, 3.91, 18.463], [8.083, 7.534, 20.628], [5.363, 0.539, 20.823], [1.481, 5.776, 18.642], [8.127, 2.282, 22.582], [3.942, 9.318, 18.987], [0.438, 2.293, 22.642], [5.109, 9.335, 17.23], [2.486, 7.613, 18.551], [7.357, 5.356, 14.963], [5.323, 5.967, 17.492], [0.436, 9.296, 22.643], [6.835, 4.034, 22.21], [8.126, 7.354, 18.396], [9.293, 5.876, 19.051], [4.061, 0.671, 16.969], [3.382, -0.002, 12.82], [8.97, 9.189, 18.88], [8.083, 4.032, 20.624], [8.127, 9.279, 22.588], [5.362, 4.039, 20.82], [1.585, 7.544, 22.214], [0.113, 0.541, 20.826], [2.771, 0.701, 18.567], [2.833, 7.55, 20.627], [6.872, 5.566, 18.648], [9.37, 2.333, 19.0], [8.083, 0.531, 20.63], [5.362, 7.542, 20.822], [5.355, 6.042, 15.481], [5.92, 2.222, 16.714], [0.11, 7.544, 20.827], [4.247, 2.29, 21.109], [6.834, 7.534, 22.213], [6.741, 0.031, 17.23], [4.042, 2.25, 19.059], [1.583, 0.544, 22.217], [8.132, 5.778, 22.583], [9.498, 2.288, 21.111], [4.535, 3.912, 17.15], [5.686, 2.287, 22.637], [2.879, 9.295, 22.587], [9.268, 5.106, 14.652], [1.652, 2.274, 18.234], [8.255, 4.056, 18.423], [0.616, 9.814, 16.198], [6.243, 2.309, 13.498], [1.511, 0.978, 15.476], [7.142, 4.003, 16.52], [8.353, 0.631, 18.429], [2.834, 4.042, 20.624], [2.884, 5.794, 22.578], [2.881, 2.297, 22.586], [9.5, 5.788, 21.111], [2.152, 9.132, 14.998], [6.199, 7.852, 17.976], [1.901, 4.421, 16.634], [9.496, 9.291, 21.114], [6.832, 0.534, 22.214], [1.567, 9.415, 18.01], [5.69, 5.788, 22.634], [4.251, 5.791, 21.105], [3.953, 5.812, 18.978], [0.112, 4.039, 20.826], [6.983, 2.292, 18.369], [0.568, 6.907, 16.545], [1.588, 4.041, 22.212], [4.246, 9.291, 21.112], [5.685, 9.287, 22.64], [2.833, 0.548, 20.63], [7.394, 0.871, 10.886], [8.828, 5.108, 11.597], [9.658, 0.588, 16.918], [3.407, 0.328, 14.887], [3.763, 7.55, 14.706], [9.759, 9.15, 14.886], [5.046, 9.38, 15.236], [3.71, 4.231, 15.004], [3.758, 7.536, 17.042], [9.762, 6.993, 14.925], [0.847, 9.518, 13.085], [8.134, 6.976, 16.324], [7.138, 1.604, 15.117], [0.248, 2.541, 16.465], [7.464, 9.825, 14.821], [4.891, 8.68, 11.717], [4.626, 2.148, 14.762]]}, "run_times": ["melt and quench of 2 cells with the learned potential PET-MAD, 64 runs (161 atoms): 2,062 to 7,058 s each on 4 vCPUs (AMD EPYC, Intel Xeon).", "r²SCAN relaxation, 128 runs (161 atoms): 92 to 856 s each on 16 vCPUs (AMD EPYC, Intel Xeon).", "HSE06 single point, 4 runs (161 atoms): 427 to 442 s each on 16 vCPUs (AMD EPYC)."]}